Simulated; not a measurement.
{"formula": "CdZnS2", "space_group": "P-4m2", "property": "surface energy and band edges", "of": {"face": "(0 0 1)", "termination": "half a plane of Cd, with S at 1.57 Å beneath it as cut"}, "method": {"name": "r²SCAN on a slab, with HSE06 for the band edges that are marked so", "program": "dft", "known_error": "In our tests on ten faces, ionisation energies were on average 0.4 eV off in HSE06 and 0.8 in r²SCAN, and up to 1.1 and 1.7 too low (MgO), and seven faces' affinities 0.3 and 0.4 eV off on average, and up to 0.9 and 1.2; the surface energy is untested."}, "notes": ["The cut leaves half of one plane on each side, and a face that ends in a whole plane can have very different values.", "The cut breaks 12.8 Cd–S (2.53 Å) bonds per nm², for the two new faces together.", "The slab is bare and stoichiometric. A learned potential (PET-OMat) chose its cut and starting positions, from which r²SCAN relaxed it, with its middle held. A reconstruction may have been missed.", "The remaining notes are on the crystal's structure and ground state.", "The gap in r²SCAN is typically 20 to 30% too narrow, by our tests."], "caution": "Some of these results are doubtful; see the notes after them.", "values": {"surface_energy_J_per_m2": 0.74, "ionisation_energy_eV": 5.54, "electron_affinity_eV": 3.62, "ionisation_energy_hse06_eV": 5.92, "electron_affinity_hse06_eV": 3.37, "gap_at_face_eV": 1.93, "tensile_surface_stress_averaged_over_directions_N_per_m": -0.2, "outer_atoms_move_out_from_slab_middle_A": {"Cd": -1.14}}, "structure": {"cell": {"a": 3.955, "c": 5.705}, "sites": [["Cd", "1a", 0, 0, 0], ["Zn", "1c", 0.5, 0.5, 0.5], ["S", "2g", 0, 0.5, 0.276]], "relaxed_in": "r²SCAN", "starting_structure": "a calculated one from the Materials Project", "slab": {"atoms": 32, "thickness_A": 22.8, "surface_cell": {"a": 5.59, "b": 5.59, "gamma": 90.0}}}, "ground_state": {"method": "r²SCAN", "program": "dft", "energy_above_hull_meV_per_atom": 20, "magnetic_order": "none"}, "notes_on_the_results": {"notes": ["Relaxing moves Cd atoms by up to 1.1 Å, so the values are of a face that has rearranged, and may no longer end as it was cut.", "Another cut of this face gives 0.66 J/m².", "The remaining notes are on the crystal's structure and ground state.", "Another structure of this formula, one built by analogy in space group I-42d, lies 12 meV per atom below the crystal."]}, "run_times": {"this_property": ["The learned potential PET-OMat, first guess at the structure, which DFT may not use (4 atoms): 9 s on 4 vCPUs (AMD EPYC).", "The learned potential PET-OMat, screening and relaxations of candidate slabs, 3 runs (at most 128 atoms): from 22 s (1 face) to 2.2 min (12 faces) on 16 vCPUs, summing to 3.0 min.", "r²SCAN relaxation in a fixed cell, 3 runs (9 k-points, cell with vacuum, 4 steps): from 28 s (28 atoms) to 50 s (24 atoms) on 4 vCPUs (Intel Xeon), summing to 2.1 min.", "r²SCAN relaxation in a fixed cell, 5 runs (cell with vacuum): from 5 s (16 atoms, 15 k-points, 3 steps) to 41 s (40 atoms, 9 k-points, 4 steps) on 16 vCPUs, summing to 97 s.", "r²SCAN single point, 15 runs: from 8 s (4 atoms, 168 k-points) to 78 s (24 atoms, 24 k-points, cell with vacuum) on 4 vCPUs (Intel Xeon), summing to 10 min.", "r²SCAN single point (40 atoms, 12 k-points, cell with vacuum): 10 s on 16 vCPUs (AMD EPYC).", "r²SCAN single point with band energies, 4 runs (cell with vacuum): from 16 s (24 atoms, 24 k-points, bands at 33 k-points) to 87 s (40 atoms, 12 k-points, bands at 22 k-points) on 16 vCPUs, summing to 2.8 min.", "r²SCAN single point with band energies, 2 runs (4 atoms, bands at 1 k-point): 7 s (108 k-points) and 7 s (72 k-points) on 4 vCPUs (Intel Xeon).", "HSE06 single point (4 atoms, 108 k-points): 9 s on 16 vCPUs (AMD EPYC).", "HSE06 single point, 4 runs (cell with vacuum): from 14 s (16 atoms, 12 k-points) to 2.2 min (28 atoms, 6 k-points) on 16 vCPUs, summing to 4.6 min.", "Together these used 4.1 vCPU-hours.", "These runs were for 4 cuts of its faces together."]}}